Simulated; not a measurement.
{"formula": "Hf4GeSe5", "space_group": "C2/m", "property": "electric field gradients and quadrupole couplings", "method": {"name": "r²SCAN", "program": "dft", "known_error": "In our tests on 74 crystals, 83 quadrupole couplings of various elements lay typically 10% from the measured ones, and within 25% four times in five, though small ones can be far off."}, "notes": ["The gradients are for atoms at rest. Vzz is the tensor's principal value of largest size. A coupling is the size of eQVzz/h, for the isotope's tabulated quadrupole moment Q (Stone, IAEA, INDC(NDS)-0833, 2021). A site's number counts its element's sites in the structure's order.", "Spin–orbit coupling is left out, which can move the gradients at and beside Hf. In our tests it moved some heavy elements' by next to nothing, and Bi's in Bi₂Se₃ by over half."], "caution": "Some of these results are doubtful; see the notes after them.", "structure": {"cell": {"a": 16.445, "b": 3.767, "c": 7.665, "beta": 102.09}, "sites": [["Hf", "4i", 0.1645, 0, 0.0814], ["Hf", "4i", 0.4977, 0, 0.7568], ["Ge", "2a", 0, 0, 0], ["Se", "2c", 0, 0, 0.5], ["Se", "4i", 0.3316, 0, 0.175], ["Se", "4i", 0.3336, 0, 0.6726]], "relaxed_in": "r²SCAN", "starting_structure": "a calculated one from the Alexandria database"}, "values": {"sites": {"Hf1": {"Vzz_1e21_V_per_m2": -4.59, "asymmetry": 0.36, "isotope": "177Hf", "quadrupole_coupling_size_MHz": 374, "highest_NQR_line_MHz": 79.1}, "Hf2": {"Vzz_1e21_V_per_m2": 1.48, "asymmetry": 0.73, "isotope": "177Hf", "quadrupole_coupling_size_MHz": 120, "highest_NQR_line_MHz": 24.3}, "Ge": {"Vzz_1e21_V_per_m2": -0.93, "asymmetry": 0.69, "Vzz_axis": "at 29° to its shortest bond (to Hf)", "isotope": "73Ge", "quadrupole_coupling_size_MHz": 4.4, "highest_NQR_line_MHz": 0.705}, "Se1": {"Vzz_1e21_V_per_m2": -14.9, "asymmetry": 0.05}, "Se2": {"Vzz_1e21_V_per_m2": 3.12, "asymmetry": 0.38}, "Se3": {"Vzz_1e21_V_per_m2": -1.46, "asymmetry": 0.61}}}, "ground_state": {"method": "r²SCAN", "program": "dft", "energy_above_hull_meV_per_atom": 41, "magnetic_order": "none"}, "notes_on_the_results": {"notes": ["At Ge, a coarser mesh of k-points changes the gradient by 6%.", "By Löwdin's projections, Ge's p orbital along the axis of Vzz holds 1.13 electrons, and the two across it 1.12 each on average. These counts move charge from anions to cations, so they compare only between sites with like neighbours, and to about 0.03 electron. In our tests an imbalance of under 0.2 electron followed the gradient poorly.", "At Hf1, Hf2, Se1, Se2 and Se3, a coarser mesh of k-points may change the gradient by up to a quarter, or by 0.04 × 10²¹ V/m² where it is small."]}, "run_times": {"this_property": ["r²SCAN single point with electric field gradients, 2 runs (10 atoms): 27 s (972 k-points) and 1.9 min (2,000 k-points) on 16 vCPUs (Intel Xeon).", "r²SCAN single point (10 atoms, 450 k-points): 33 s on 16 vCPUs (Intel Xeon).", "Together these used 46 vCPU-minutes."]}}